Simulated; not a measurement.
{"formula": "Rb2FeF5", "space_group": "Pnma", "property": "electronic permittivity and Born charges", "method": {"name": "HSE06 perturbation theory, with the ions held, on the structure from r²SCAN+U (U = 2.5 eV on Fe), in its magnetic order", "program": "dft", "known_error": "In our tests of HSE06 on 15 magnetic insulators, beside four in which it gave no value or didn't finish, the electronic permittivity was typically 6% from the measured one, and no crystal's mean error was much over 10%, except in two compounds of Eu, whose values were 20 and 51% too high."}, "notes": ["The indices and the reflectance, at normal incidence, hold well below the gap and above the vibrations, and the polarisability is by Clausius and Mossotti's relation. A single permittivity is a mean over directions, and the single index and the reflectance follow from the mean electronic permittivity. The principal indices are listed lowest first, and the birefringence is their spread.", "Tensors have x along a and y in the plane of a and b, and a Born tensor is that of the atom at its site's listed position, with a row for each direction of the field. An element's sites are numbered in the structure's order.", "The structure's stability wasn't tested in HSE06.", "The remaining notes are on the crystal's structure and ground state.", "In our tests on five chlorides and bromides, the gap in r²SCAN with a U was up to 1.5 eV too narrow. We have tested no fluoride, whose gap may be several eV too narrow.", "r²SCAN+U can choose the wrong magnetic order, or give one to a crystal that really has none."], "structure": {"cell": {"a": 7.529, "b": 5.816, "c": 12}, "sites": [["Rb", "4c", 0.0146, 0.25, 0.2231], ["Rb", "4c", 0.3452, 0.25, 0.9156], ["Fe", "4c", 0.336, 0.25, 0.564], ["F", "4a", 0, 0, 0], ["F", "4c", 0.2179, 0.25, 0.4207], ["F", "4c", 0.486, 0.25, 0.691], ["F", "8d", 0.1886, 0.0106, 0.6183]], "relaxed_in": "r²SCAN+U (U = 2.5 eV on Fe)", "starting_structure": "a measured one from the Crystallography Open Database"}, "values": {"electronic_permittivity": 2.22, "refractive_index": 1.49, "principal_refractive_indices": [1.483, 1.484, 1.498], "birefringence": 0.015, "reflectance_below_the_gap": 0.039, "electronic_polarisability_Å3_per_formula_unit": 9.04, "electronic_permittivity_tensor": [[2.2, 0, 0], [0, 2.24, 0], [0, 0, 2.2]], "born_charges_e": [{"site": "Rb1", "mean": 1.28, "tensor": [[1.16, 0, -0.04], [0, 1.3, 0], [-0.02, 0, 1.39]]}, {"site": "Rb2", "mean": 1.24, "tensor": [[1.32, 0, -0.09], [0, 1.21, 0], [-0.09, 0, 1.2]]}, {"site": "Fe", "mean": 3.27, "tensor": [[3.22, 0, -0.01], [0, 3.45, 0], [0, 0, 3.13]]}, {"site": "F1", "mean": -1.24, "tensor": [[-1.24, 0.58, -0.3], [0.62, -1.53, 0.36], [-0.3, 0.33, -0.95]]}, {"site": "F2", "mean": -1.16, "tensor": [[-1.06, 0, -0.36], [0, -0.94, 0], [-0.28, 0, -1.49]]}, {"site": "F3", "mean": -1.12, "tensor": [[-1.04, 0, -0.28], [0, -0.92, 0], [-0.32, 0, -1.39]]}, {"site": "F4", "mean": -1.13, "tensor": [[-1.17, -0.33, 0.18], [-0.32, -1.28, 0.23], [0.18, 0.23, -0.94]]}]}, "ground_state": {"method": "r²SCAN+U", "program": "dft", "energy_above_hull_meV_per_atom": 0, "magnetic_order": "antiferromagnetic"}, "run_times": {"this_property": ["HSE06 single point (32 atoms, 6 k-points, spin-polarised): 44 s on 16 vCPUs (AMD EPYC).", "HSE06 DFPT permittivity and Born charges with their ground state (32 atoms, 6 k-points, further k-points of its own for the field's response, spin-polarised): 3.7 min on 32 vCPUs (AMD EPYC).", "Together these used 2.2 vCPU-hours."]}}